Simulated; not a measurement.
{"material": "amorphous Hf₆₂Al₃₈ oxide", "family": "amorphous high-κ oxides", "design": {"base": "Hf", "second": "Al", "second_percent": 38, "third": null, "third_percent": 0, "fourth": null, "fourth_percent": 0, "nitrogen": 0}, "nominal_atomic_percent": {"Al": 13.52, "Hf": 22.06, "O": 64.41}, "method": "One cell of this glass, which learned potentials quenched from the melt and DFT then relaxed. One cell's values scatter about the glass's. Springs kept the hot anions from pairing. So fast a quench leaves more disorder than a real glass has, and the composition may really crystallise or unmix. VASP then calculated the cells in r²SCAN+rVV10 at one k-point, without spin. A cell counts as relaxed if no force is over 0.15 eV/Å. A learned potential proposes how the ions follow a strain or a field, and directions in which it slides are pinned. That can leave one cell's modulus a fifth too high. The moduli are Voigt's averages, an upper bound. Neighbours are counted within 1.32 times the cation's usual distance to its three nearest anions, and their means are over the cations. The mean bond length averages each kind of bond's median. The formation energy is from the elements' crystals and molecules, whose runs had their own cutoff and k-meshes, with no correction. The electrons' responses are plain r²SCAN's. The spectrum is of independent electrons on a finer mesh, with the empty bands raised by HSE06's shift. Tauc's line is fitted where α is 30,000 to 200,000 per cm, and no gap is given where it ends well below the cells' lowest transitions. The index is at 633 nm, from ε∞ in a finite field, with that spectrum's dispersion.", "check_against_measurements": {"summary": "Against measurements on dense films and bulk glasses of oxides and oxynitrides, this method's mean error, and its root-mean-square error in a change, were: density 1% low and 5% (45 cases); Young's modulus 18% low and 21% (29 cases); index 1% high and 3% (34 cases); dielectric constant κ 3% low and 37% (76 cases); Tauc gap 13% low and 23% (31 cases, and 1 with no value). Over amorphous materials of all sorts, they were 1% high and 2% for 50 bond lengths, and 1% high and 13% for 53 coordination numbers. No formation energy or thermal conductivity was compared.", "properties": {"density": {"bar": "met", "least_change_taken_as_resolved": "12%"}, "Young's modulus": {"bar": "missed, with an error in a change of 21% (23% among films), against a bar of 11% and 64% for predicting no change", "least_change_taken_as_resolved": "26%"}, "refractive index": {"bar": "missed, with an error in a change of 4.1% among films, against a bar of 3.5% and 19% for predicting no change", "least_change_taken_as_resolved": "7%"}, "dielectric constant κ": {"bar": "missed, with an error in a change of 37% (45% among films), against a bar of 15% and 90% for predicting no change", "least_change_taken_as_resolved": "57%"}, "Tauc gap": {"bar": "missed, with an error in a change of 23%, against a bar of 9% and 39% for predicting no change", "least_change_taken_as_resolved": "26%"}, "mean bond length": {"bar": "missed, with an error in a change of 2.7% among films, against a bar of 2% and 22% for predicting no change", "least_change_taken_as_resolved": "4%"}, "mean coordination number": {"bar": "missed, with an error in a change of 13% (15% among films), against a bar of 10% and 69% for predicting no change", "least_change_taken_as_resolved": "17%"}}}, "atoms_in_the_cell": {"Al": 14, "Hf": 23, "O": 67}, "density_g_per_cm3": 7.572, "youngs_modulus_gpa": 141.889, "mean_coordination": 5.838, "mean_bond_length_angstrom": 2.033, "formation_energy_ev_per_atom": -3.535, "static_dielectric_constant": 16.926, "refractive_index": 1.972, "tauc_gap_ev": 5.58, "bulk_modulus_gpa": 110.866, "shear_modulus_gpa": 55.137, "electronic_dielectric_constant": 3.79, "hse06_gap_between_levels_at_gamma_ev": 5.323, "failures": [], "structure_from_the_learned_potential": {"cubic_cell_side_angstrom": 10.694, "positions_angstrom": {"Al": [[6.052, 1.317, 0.993], [3.815, 10.045, 0.077], [6.436, 10.318, 3.25], [0.908, 10.525, 2.148], [8.142, 9.662, 9.861], [5.85, 2.523, 6.125], [0.969, 0.637, 4.942], [2.194, 10.679, 8.3], [8.426, 4.534, 9.324], [5.608, 8.828, 8.279], [7.557, 0.943, 8.355], [9.794, 6.049, 7.333], [9.222, 7.354, 10.27], [8.288, 4.877, 5.447]], "Hf": [[4.376, 10.549, 5.789], [10.361, 2.476, 7.302], [2.829, 3.646, 5.854], [3.297, 8.595, 3.353], [7.044, 7.756, 5.865], [5.944, 8.033, 1.259], [6.156, 4.936, 0.53], [3.662, 1.532, 3.256], [8.755, 5.334, 2.359], [0.115, 3.174, 3.772], [3.243, 7.11, 9.936], [2.029, 1.692, 0.357], [2.224, 7.229, 6.76], [7.736, 2.424, 3.319], [5.394, 5.726, 7.743], [4.817, 2.754, 9.133], [5.723, 5.626, 3.704], [1.961, 4.361, 9.461], [2.862, 4.673, 2.581], [1.109, 6.977, 1.612], [8.4, 0.031, 5.33], [10.4, 9.372, 7.421], [9.444, 2.176, 0.316]], "O": [[2.656, 0.294, 1.862], [8.812, 1.011, 7.158], [6.43, 0.83, 5.605], [6.819, 10.051, 8.749], [0.696, 3.197, 10.668], [6.958, 3.639, 5.238], [9.395, 6.016, 9.081], [2.621, 6.733, 2.982], [10.478, 10.223, 5.52], [2.594, 0.167, 4.614], [4.334, 8.953, 9.474], [9.634, 8.823, 9.286], [4.092, 4.549, 4.296], [9.523, 4.695, 4.197], [7.206, 9.152, 4.397], [6.989, 4.2, 2.607], [4.289, 2.001, 5.221], [3.607, 0.554, 7.465], [0.753, 4.905, 2.566], [7.08, 6.428, 1.731], [5.254, 6.707, 10.549], [3.919, 7.068, 7.906], [3.166, 2.796, 1.629], [4.635, 3.718, 7.037], [2.882, 2.466, 9.428], [5.769, 2.992, 0.158], [7.722, 1.806, 1.265], [8.502, 9.064, 6.622], [8.512, 0.677, 9.873], [5.494, 9.103, 6.545], [0.949, 2.273, 5.669], [6.335, 10.059, 1.479], [9.812, 6.782, 1.167], [5.194, 7.575, 3.19], [2.22, 3.1, 3.873], [3.131, 8.404, 5.339], [2.365, 5.583, 0.555], [6.546, 7.364, 8.027], [0.464, 1.064, 3.316], [0.577, 0.657, 7.972], [8.264, 6.269, 6.557], [5.66, 1.648, 2.748], [1.39, 3.585, 7.697], [7.728, 8.234, 0.061], [9.235, 2.994, 9.077], [0.162, 0.742, 0.799], [7.651, 6.206, 4.192], [1.738, 9.081, 7.69], [1.775, 6.191, 8.684], [1.183, 8.863, 2.631], [9.584, 4.323, 6.807], [3.939, 8.698, 1.248], [4.063, 4.73, 9.327], [4.77, 0.832, 10.558], [1.623, 7.973, 0.025], [6.702, 4.689, 8.995], [4.699, 10.22, 3.695], [4.72, 5.118, 1.908], [9.465, 3.122, 2.25], [8.311, 4.533, 0.388], [8.015, 0.436, 3.363], [0.114, 7.376, 6.837], [2.328, 10.639, 10.03], [5.613, 6.204, 5.792], [6.299, 2.054, 7.914], [2.136, 5.457, 5.86], [9.192, 2.128, 4.794]]}}, "structure_relaxed_by_dft": {"cubic_cell_side_angstrom": 10.68, "positions_angstrom": {"Al": [[6.05, 1.319, 0.984], [3.8, 10.032, 0.08], [6.436, 10.314, 3.235], [0.885, 10.508, 2.144], [8.118, 9.659, 9.868], [5.835, 2.523, 6.121], [0.969, 0.63, 4.932], [2.205, 0.012, 8.284], [8.429, 4.527, 9.298], [5.608, 8.814, 8.274], [7.545, 0.946, 8.358], [9.798, 6.053, 7.322], [9.214, 7.352, 10.248], [8.27, 4.885, 5.445]], "Hf": [[4.378, 10.532, 5.782], [10.318, 2.462, 7.238], [2.814, 3.632, 5.861], [3.291, 8.597, 3.341], [7.034, 7.746, 5.856], [5.93, 8.011, 1.248], [6.153, 4.912, 0.519], [3.655, 1.536, 3.253], [8.755, 5.325, 2.346], [0.129, 3.173, 3.773], [3.228, 7.095, 9.922], [1.999, 1.685, 0.364], [2.221, 7.231, 6.743], [7.737, 2.435, 3.34], [5.381, 5.715, 7.744], [4.78, 2.707, 9.109], [5.719, 5.612, 3.693], [1.947, 4.348, 9.441], [2.864, 4.675, 2.58], [1.101, 6.975, 1.614], [8.386, 0.011, 5.333], [10.389, 9.382, 7.422], [9.413, 2.206, 0.314]], "O": [[2.644, 0.278, 1.867], [8.814, 0.949, 7.177], [6.42, 0.83, 5.611], [6.807, 10.041, 8.74], [0.672, 3.205, 10.656], [6.952, 3.626, 5.222], [9.395, 6.011, 9.072], [2.62, 6.73, 2.968], [10.464, 10.207, 5.511], [2.594, 0.163, 4.609], [4.342, 8.935, 9.475], [9.619, 8.834, 9.286], [4.09, 4.54, 4.287], [9.474, 4.659, 4.182], [7.196, 9.144, 4.382], [6.983, 4.189, 2.59], [4.282, 2.002, 5.212], [3.645, 0.587, 7.482], [0.741, 4.907, 2.578], [7.074, 6.402, 1.709], [5.231, 6.683, 10.534], [3.905, 7.058, 7.894], [3.151, 2.787, 1.624], [4.623, 3.702, 7.034], [2.842, 2.45, 9.417], [5.772, 2.974, 0.131], [7.71, 1.813, 1.285], [8.492, 9.031, 6.615], [8.483, 0.69, 9.88], [5.494, 9.085, 6.541], [0.978, 2.266, 5.653], [6.331, 10.049, 1.464], [9.79, 6.771, 1.159], [5.189, 7.559, 3.179], [2.23, 3.103, 3.864], [3.151, 8.404, 5.332], [2.35, 5.577, 0.554], [6.534, 7.35, 8.021], [0.473, 1.078, 3.311], [0.592, 0.677, 7.941], [8.26, 6.27, 6.556], [5.654, 1.634, 2.747], [1.379, 3.578, 7.673], [7.71, 8.213, 0.057], [9.219, 2.985, 9.026], [0.134, 0.744, 0.806], [7.643, 6.209, 4.182], [1.757, 9.094, 7.665], [1.764, 6.186, 8.662], [1.166, 8.849, 2.637], [9.587, 4.335, 6.779], [3.929, 8.688, 1.25], [4.048, 4.7, 9.309], [4.754, 0.833, 10.542], [1.613, 7.974, 0.024], [6.707, 4.711, 8.995], [4.701, 10.209, 3.695], [4.716, 5.099, 1.897], [9.462, 3.102, 2.262], [8.333, 4.476, 0.381], [8.011, 0.454, 3.375], [0.12, 7.39, 6.83], [2.317, 10.622, 10.017], [5.621, 6.165, 5.789], [6.309, 2.07, 7.9], [2.134, 5.453, 5.839], [9.209, 2.118, 4.862]]}}, "run_times": ["melt and quench on the learned potential PET-MAD-S 1.6 (with VASP's single points, to correct its pressure), 4 runs (101 to 104 atoms): 3,769 to 8,519 s each on 4 vCPUs (AMD EPYC, Intel Xeon).", "r²SCAN+rVV10 relaxation in VASP, 6 runs (101 to 104 atoms): 342 to 562 s each on 16 vCPUs (AMD EPYC, Intel Xeon).", "r²SCAN response to a field in VASP, 4 runs (101 to 104 atoms): 656 to 1,629 s each on 16 vCPUs (AMD EPYC, Intel Xeon).", "r²SCAN+rVV10 force constants in VASP, 4 runs (101 to 104 atoms): 468 to 982 s each on 16 vCPUs (AMD EPYC, Intel Xeon).", "r²SCAN+rVV10 elastic constants in VASP, 6 runs (101 to 104 atoms): 790 to 1,553 s each on 16 vCPUs (AMD EPYC, Intel Xeon).", "HSE06 levels in VASP, 4 runs (101 to 104 atoms): 134 to 232 s each on 16 vCPUs (AMD EPYC, Intel Xeon).", "r²SCAN optical spectrum in VASP, 4 runs (101 to 104 atoms): 490 to 878 s each on 16 vCPUs (AMD EPYC, Intel Xeon).", "melt and quench on the learned potential PET-MAD-S 1.6, 2 runs (104 atoms): 3,423 to 3,674 s each on 4 vCPUs (Intel Xeon)."]}